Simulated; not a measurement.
{"material": "amorphous Zr₀.₆Hf₀.₄O₂ on GaP", "family": "amorphous insulators on silicon, germanium and other cubic channels", "design": {"channel": "GaP", "host": "Zr", "guest": "Hf", "share": 0.4, "nitrogen": 0}, "what": "one cell of amorphous Zr₀.₆Hf₀.₄O₂", "formula": "Hf13Zr20O66", "method": "Quenched from the melt with the learned potential PET-MAD, which also gave the vibrations, and relaxed with its cell in r²SCAN (our DFT code). The gap with vibrations is from one snapshot, so its difference from the gap at rest is noisy. A gap is at Γ. It passes over one filled level for every 20 anions, and up to as many empty ones that are spread over fewer than ten atoms. The optical permittivity is from r²SCAN in VASP.", "check_against_measurements": {"summary": "This method failed its check, against internal photoemission from one group on 12 channels and photoemission from seven groups on silicon. Between channels, a change in the insulator's conduction edge over the channel's valence edge was 0.68 eV off (root mean square), where 0.5 was allowed and predicting no change gives 0.70. A change of insulator was 0.69 eV off for electrons, against 0.64, and 0.87 for holes, against 0.92. Without silica, both were about twice as far off as predicting no change. Against internal photoemission, the conduction edges of insulators other than silica lay 0.5 eV too low on silicon, on average, and 0.5 eV too high on germanium. Barriers for holes were 0.7 eV too high on average, and Al₂O₃'s and HfO₂'s on silicon 0.9 to 2.3 eV too high. Nine of the alloy channels weren't compared, SiGe among them. The channel's gap, which the barrier for electrons subtracts, is unchecked, as are the density, the permittivity and the bonds.", "properties": {}}, "caveats": ["By our own rule, a cell is partly crystallised if its cations' strongest Bragg peak is over half a perfect crystal's. Glassy ones have 0.15 to 0.4 of it, and some lie between.", "The hybrid's gaps of these glasses can miss those of real films by about 2 eV either way. Silica's is 9.9 eV against a measured 8.9 (Afanas'ev and Stesmans, 2000)."], "quench_ps": 14.1, "partly_crystallised": false, "density_g_cm3": 7.058, "optical_permittivity_zz": 4.584, "gap_ev": {"r2scan": 4.411, "hse06": 5.228, "dielectric_dependent_pbe0": 5.691, "dielectric_dependent_pbe0_with_vibrations": 5.568}, "cations": {"Hf": {"anions_around": 6.846, "median_bond_angstrom": 2.13}, "Zr": {"anions_around": 6.8, "median_bond_angstrom": 2.131}}, "largest_force_left_ev_angstrom": 0.046, "structure_from_learned_potential": {"lattice_angstrom": [[10.738, 0.0, 0.0], [0.0, 10.738, 0.0], [0.0, 0.0, 10.738]], "sites_fractional": [["O", 0.2919, 0.2989, 0.2844], ["Hf", 0.7843, 0.5895, 0.9834], ["Zr", 0.3274, 0.6858, 0.9891], ["O", 0.1474, 0.914, 0.6689], ["O", 0.3155, 0.2777, 0.0322], ["O", 0.1335, 0.5757, 0.3176], ["O", 0.4114, 0.5127, 0.9284], ["Hf", 0.4891, 0.9659, 0.415], ["O", 0.175, 0.7934, 0.0515], ["O", 0.3853, 0.6422, 0.6696], ["Zr", 0.1198, 0.1947, 0.3517], ["O", 0.6966, 0.932, 0.0706], ["O", 0.8463, 0.5736, 0.7986], ["O", 0.6739, 0.8743, 0.3034], ["O", 0.9739, 0.5953, 0.0008], ["Zr", 0.9909, 0.4987, 0.4263], ["O", 0.792, 0.4303, 0.075], ["O", 0.8176, 0.3703, 0.2914], ["Zr", 0.8351, 0.7221, 0.6747], ["O", 0.6035, 0.0373, 0.5528], ["O", 0.5161, 0.1335, 0.0215], ["Zr", 0.9128, 0.2903, 0.1331], ["O", 0.9186, 0.3595, 0.7802], ["O", 0.4049, 0.1894, 0.5748], ["Zr", 0.7842, 0.7299, 0.3758], ["O", 0.035, 0.6937, 0.723], ["O", 0.7193, 0.8055, 0.5439], ["O", 0.9902, 0.1091, 0.213], ["Zr", 0.421, 0.3239, 0.435], ["O", 0.1761, 0.3594, 0.7913], ["Hf", 0.2396, 0.0832, 0.6067], ["Zr", 0.2223, 0.741, 0.6982], ["O", 0.3305, 0.9655, 0.4977], ["O", 0.1409, 0.8207, 0.2892], ["O", 0.5687, 0.0159, 0.8084], ["O", 0.3209, 0.0877, 0.7841], ["O", 0.647, 0.6018, 0.3758], ["Zr", 0.3405, 0.4616, 0.7567], ["O", 0.9515, 0.8613, 0.1379], ["O", 0.4871, 0.8122, 0.9833], ["O", 0.4006, 0.6993, 0.1748], ["Zr", 0.7672, 0.2814, 0.4571], ["Hf", 0.5156, 0.6036, 0.5331], ["O", 0.4727, 0.1494, 0.345], ["O", 0.0927, 0.0446, 0.4679], ["Zr", 0.3934, 0.1379, 0.1737], ["Hf", 0.4122, 0.9702, 0.905], ["O", 0.2045, 0.5667, 0.0911], ["Zr", 0.0362, 0.5225, 0.8084], ["Zr", 0.3012, 0.6837, 0.3439], ["O", 0.2237, 0.0737, 0.2434], ["Zr", 0.2069, 0.391, 0.1353], ["O", 0.0704, 0.3014, 0.0187], ["O", 0.3085, 0.8268, 0.8441], ["Zr", 0.8231, 0.9925, 0.2105], ["O", 0.0701, 0.4736, 0.6009], ["O", 0.2016, 0.7293, 0.5082], ["O", 0.923, 0.9034, 0.6198], ["O", 0.6743, 0.6499, 0.1262], ["O", 0.6612, 0.254, 0.8542], ["Zr", 0.7, 0.0786, 0.9417], ["Hf", 0.666, 0.4706, 0.2372], ["O", 0.6506, 0.2918, 0.6165], ["Zr", 0.7877, 0.9985, 0.5198], ["O", 0.531, 0.3847, 0.1469], ["Hf", 0.5615, 0.8097, 0.1538], ["O", 0.0655, 0.0329, 0.9546], ["Zr", 0.0663, 0.8603, 0.476], ["Hf", 0.0135, 0.2846, 0.6334], ["O", 0.8345, 0.4347, 0.5533], ["Hf", 0.1227, 0.9601, 0.1273], ["Hf", 0.9747, 0.9561, 0.7997], ["Hf", 0.738, 0.42, 0.73], ["O", 0.3881, 0.526, 0.3917], ["O", 0.4527, 0.9516, 0.2216], ["O", 0.0847, 0.1367, 0.7333], ["O", 0.8965, 0.8997, 0.3786], ["Hf", 0.0524, 0.6815, 0.1618], ["O", 0.2133, 0.5982, 0.8361], ["O", 0.9762, 0.2957, 0.4447], ["Zr", 0.1825, 0.1822, 0.9015], ["O", 0.434, 0.3027, 0.8031], ["O", 0.9297, 0.6781, 0.4988], ["O", 0.2851, 0.0378, 0.0257], ["O", 0.6504, 0.4885, 0.8911], ["Hf", 0.5381, 0.1721, 0.7003], ["O", 0.8411, 0.0713, 0.8273], ["O", 0.0576, 0.3553, 0.2461], ["O", 0.5988, 0.3625, 0.3866], ["O", 0.4564, 0.765, 0.4326], ["O", 0.191, 0.2515, 0.524], ["O", 0.7895, 0.1554, 0.0941], ["O", 0.8489, 0.8184, 0.8358], ["Zr", 0.5267, 0.3511, 0.9633], ["O", 0.6646, 0.586, 0.6483], ["O", 0.8997, 0.6177, 0.2682], ["O", 0.8573, 0.1604, 0.5894], ["O", 0.4425, 0.4328, 0.5945], ["O", 0.769, 0.1087, 0.3607]]}, "structure_after_r2scan": {"lattice_angstrom": [[10.753, -0.233, 0.261], [-0.233, 10.612, -0.071], [0.261, -0.071, 10.734]], "sites_fractional": [["O", 0.2916, 0.3015, 0.2828], ["Hf", 0.7907, 0.6186, 0.9684], ["Zr", 0.3256, 0.6897, 0.9839], ["O", 0.1423, 0.9164, 0.672], ["O", 0.3217, 0.2846, 0.0305], ["O", 0.1428, 0.5696, 0.3085], ["O", 0.4124, 0.5216, 0.9273], ["Hf", 0.4839, 0.9718, 0.4124], ["O", 0.1764, 0.7964, 0.0546], ["O", 0.3918, 0.6543, 0.664], ["Zr", 0.1174, 0.1945, 0.3509], ["O", 0.6954, 0.9359, 0.0692], ["O", 0.8546, 0.5616, 0.7864], ["O", 0.6778, 0.8708, 0.2985], ["O", 0.9743, 0.603, 0.993], ["Zr", 0.9906, 0.4943, 0.4276], ["O", 0.7995, 0.4389, 0.0723], ["O", 0.8198, 0.3676, 0.2911], ["Zr", 0.8247, 0.7082, 0.6676], ["O", 0.5969, 0.0318, 0.5538], ["O", 0.5137, 0.1313, 0.0207], ["Zr", 0.9108, 0.3046, 0.1266], ["O", 0.9179, 0.3489, 0.7819], ["O", 0.406, 0.1904, 0.5724], ["Zr", 0.7924, 0.7331, 0.3646], ["O", 0.0361, 0.7094, 0.7383], ["O", 0.7102, 0.7913, 0.5397], ["O", 0.9949, 0.101, 0.2134], ["Zr", 0.4191, 0.3282, 0.4341], ["O", 0.1823, 0.3611, 0.7885], ["Hf", 0.2382, 0.0881, 0.6062], ["Zr", 0.2263, 0.7481, 0.6947], ["O", 0.3203, 0.9616, 0.4948], ["O", 0.1287, 0.8201, 0.2926], ["O", 0.5715, 0.0169, 0.8079], ["O", 0.3289, 0.0893, 0.7819], ["O", 0.6522, 0.602, 0.3724], ["Zr", 0.3468, 0.4681, 0.7544], ["O", 0.942, 0.8509, 0.1436], ["O", 0.4834, 0.8201, 0.9858], ["O", 0.3941, 0.6929, 0.1714], ["Zr", 0.7611, 0.2798, 0.4569], ["Hf", 0.5273, 0.6147, 0.5317], ["O", 0.4698, 0.1551, 0.342], ["O", 0.0866, 0.0496, 0.4783], ["Zr", 0.3916, 0.1436, 0.175], ["Hf", 0.4122, 0.9759, 0.9096], ["O", 0.1935, 0.5642, 0.0744], ["Zr", 0.0397, 0.52, 0.8048], ["Zr", 0.3058, 0.6805, 0.3483], ["O", 0.2247, 0.0676, 0.2522], ["Zr", 0.2117, 0.3963, 0.1376], ["O", 0.0779, 0.3012, 0.018], ["O", 0.3104, 0.8312, 0.8426], ["Zr", 0.8225, 0.9946, 0.2089], ["O", 0.0656, 0.4747, 0.6045], ["O", 0.1962, 0.7273, 0.5079], ["O", 0.9093, 0.8957, 0.6315], ["O", 0.6795, 0.6546, 0.1265], ["O", 0.6624, 0.2568, 0.8544], ["Zr", 0.7019, 0.0823, 0.941], ["Hf", 0.6752, 0.4701, 0.2312], ["O", 0.6451, 0.2916, 0.6166], ["Zr", 0.7825, 0.994, 0.5281], ["O", 0.5341, 0.3816, 0.1488], ["Hf", 0.5602, 0.8097, 0.1532], ["O", 0.0665, 0.0207, 0.9516], ["Zr", 0.0639, 0.8597, 0.4791], ["Hf", 0.0119, 0.2749, 0.6351], ["O", 0.8318, 0.4377, 0.5507], ["Hf", 0.1191, 0.9617, 0.1323], ["Hf", 0.9763, 0.9245, 0.8089], ["Hf", 0.7384, 0.4117, 0.7357], ["O", 0.392, 0.5291, 0.3948], ["O", 0.4546, 0.9525, 0.2222], ["O", 0.0882, 0.1376, 0.7364], ["O", 0.8954, 0.9051, 0.3875], ["Hf", 0.0557, 0.6768, 0.1608], ["O", 0.2163, 0.6021, 0.8273], ["O", 0.9747, 0.2926, 0.4479], ["Zr", 0.1821, 0.182, 0.9012], ["O", 0.4402, 0.3118, 0.8007], ["O", 0.9312, 0.6803, 0.4975], ["O", 0.2784, 0.0454, 0.0283], ["O", 0.6547, 0.496, 0.8964], ["Hf", 0.529, 0.1685, 0.7018], ["O", 0.8452, 0.0433, 0.8346], ["O", 0.0567, 0.3531, 0.245], ["O", 0.6018, 0.3629, 0.3863], ["O", 0.4624, 0.7715, 0.425], ["O", 0.1957, 0.2566, 0.5196], ["O", 0.7969, 0.1571, 0.0929], ["O", 0.8284, 0.785, 0.8546], ["Zr", 0.5235, 0.3599, 0.9635], ["O", 0.6638, 0.5822, 0.6564], ["O", 0.9046, 0.6062, 0.2724], ["O", 0.848, 0.1595, 0.5973], ["O", 0.4492, 0.4399, 0.5914], ["O", 0.7663, 0.1048, 0.3662]]}, "run_times": ["r²SCAN and HSE06 on the channel's crystal in our DFT code (8 atoms): 15 s on 16 vCPUs (AMD EPYC).", "melt, quench and vibrations of the glass with PET-MAD, 6 runs (99 atoms): 1,718 to 1,877 s each on 4 vCPUs (AMD EPYC).", "r²SCAN relaxation of the glass in our DFT code, 6 runs (99 atoms): 141 to 843 s each on 16 vCPUs (AMD EPYC, Intel Xeon).", "levels of the glass in our DFT code, once with HSE06 and twice with dielectric-dependent PBE0, 6 runs (99 atoms): 269 to 452 s each on 16 vCPUs (AMD EPYC).", "melt and quench of the insulator on the channel with PET-MAD, 10 runs (220 atoms): 642 to 1,605 s each on 16 vCPUs (AMD EPYC, Intel Xeon).", "r²SCAN relaxation of the stack in our DFT code, 10 runs (220 atoms): 181 to 743 s each on 16 vCPUs (AMD EPYC, Intel Xeon)."]}